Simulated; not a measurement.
{"formula": "Sc4Ni2Ga5", "space_group": "P2/m", "property": "electric field gradients and quadrupole couplings", "method": {"name": "r²SCAN", "program": "our DFT code", "known_error": "In our tests on 74 crystals, 83 quadrupole couplings of various elements lay typically 10% from the measured ones, and within 25% four times in five, though small ones can be far off."}, "notes": ["The gradients are for atoms at rest. Vzz is the tensor's principal value of largest size. A coupling is the size of eQVzz/h, for the isotope's tabulated quadrupole moment Q (Stone, IAEA, INDC(NDS)-0833, 2021). A site's number counts its element's sites in the structure's order.", "The gradient at Ni is less sure than the known error says. In our repeats of gradients over 0.3 × 10²¹ V/m² that passed our other checks, our DFT code's and VASP's sizes differed by over a quarter at 17 of 48 sites of Ni and 12 of 44 of Ir, against 4% of all others."], "caution": "Some of these results are doubtful; see the notes after them.", "values": {"sites": {"Sc1": {"Vzz_1e21_V_per_m2": 1.32, "asymmetry": 0.08, "isotope": "45Sc", "quadrupole_coupling_size_MHz": 7.02, "highest_NQR_line_MHz": 1.5}, "Sc2": {"Vzz_1e21_V_per_m2": 1.31, "asymmetry": 0.09, "isotope": "45Sc", "quadrupole_coupling_size_MHz": 6.98, "highest_NQR_line_MHz": 1.49}, "Ni": {"Vzz_1e21_V_per_m2": 6.88, "asymmetry": 0.37, "isotope": "61Ni", "quadrupole_coupling_size_MHz": 26.9, "highest_NQR_line_MHz": 13.8}, "Ga1": {"Vzz_1e21_V_per_m2": -8.62, "asymmetry": 0.4, "Vzz_axis": "at 62° to its shortest bond (to Ga)", "isotope": "69Ga", "quadrupole_coupling_size_MHz": 35.6, "highest_NQR_line_MHz": 18.3}, "Ga2": {"Vzz_1e21_V_per_m2": -7.63, "asymmetry": 0.38, "Vzz_axis": "at 17° to its shortest bond (to Ni)", "isotope": "69Ga", "quadrupole_coupling_size_MHz": 31.5, "highest_NQR_line_MHz": 16.1}, "Ga3": {"Vzz_1e21_V_per_m2": -6.17, "asymmetry": 0.66, "Vzz_axis": "at 21° to its shortest bond (to Ni)", "isotope": "69Ga", "quadrupole_coupling_size_MHz": 25.5, "highest_NQR_line_MHz": 13.6}}}, "structure": {"cell": {"a": 6.742, "b": 3.218, "c": 8.7, "beta": 94.13}, "sites": [["Sc", "2m", 0.2591, 0, 0.5549], ["Sc", "2m", 0.3314, 0, 0.1332], ["Ni", "2n", 0.434, 0.5, 0.3622], ["Ga", "1b", 0, 0.5, 0], ["Ga", "2n", 0.0584, 0.5, 0.3079], ["Ga", "2n", 0.3151, 0.5, 0.8396]], "relaxed_in": "r²SCAN", "starting_structure": "a calculated one from the Alexandria database"}, "ground_state": {"method": "r²SCAN", "program": "our DFT code", "energy_above_hull_meV_per_atom": 109, "magnetic_order": "none"}, "notes_on_the_results": {"notes": ["By Löwdin's projections, Ga1's p orbital along the axis of Vzz holds 0.90 electrons, and the two across it 0.68 each on average; Ga2's p orbital along the axis of Vzz holds 0.94 electrons, and the two across it 0.76 each on average; Ga3's p orbital along the axis of Vzz holds 0.92 electrons, and the two across it 0.76 each on average. These counts move charge from anions to cations, so they compare only between sites with like neighbours, and to about 0.03 electron. In our tests such counts followed large changes of a gradient, but not always those of about 10%.", "At Sc1, Sc2 and Ni, a coarser mesh of k-points may change the gradient by up to a quarter, or by 0.04 × 10²¹ V/m² where it is small."]}, "run_times": {"this_property": ["Our DFT code, r²SCAN single point with electric field gradients, 2 runs (11 atoms): 18 s (480 k-points) and 30 s (960 k-points) on 16 vCPUs (Intel Xeon).", "Our DFT code, r²SCAN single point (11 atoms, 480 k-points): 31 s on 16 vCPUs (Intel Xeon).", "Together these used 21 vCPU-minutes."]}}